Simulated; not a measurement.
{"title": "HF turning OH into H₂O, on hydroxylated monoclinic HfO₂(-111), with 2.3 terminal OH, 2.3 bridging OH and 2.3 H₂O per nm²", "sort": "an anion's removal by an acid", "process": "chemical etching, by neutral molecules or atoms in a vacuum, with no ions, light or solvent", "equation": "*Hf + *OH + HF(g) → *Hf–F + H₂O(g)", "notation": "A star marks an atom that is bound to the rest of the solid, a dot a dangling bond, and (g) one molecule or atom in the gas.", "surface": "hydroxylated monoclinic HfO₂(-111), with 2.3 terminal OH, 2.3 bridging OH and 2.3 H₂O per nm².", "molecules": ["HF, hydrogen fluoride"], "series": [{"series": "A molecule parts over two of the surface's atoms (the proton's relay: none; the surface: hydroxylated monoclinic HfO₂(-111), with 2.3 terminal OH, 2.3 bridging OH and 2.3 H₂O per nm²; the atoms to which its halves are drawn: Hf and OH)", "what_changes": "the etchant", "here": "HF"}, {"series": "A molecule parts over two of the surface's atoms (the etchant: HF; the surface: hydroxylated monoclinic HfO₂(-111), with 2.3 terminal OH, 2.3 bridging OH and 2.3 H₂O per nm²; the atoms to which its halves are drawn: Hf and OH)", "what_changes": "the proton's relay", "here": "none"}, {"series": "A molecule parts over two of the surface's atoms (the etchant: HF; the proton's relay: none; the atoms to which its halves are drawn: a cation and OH)", "what_changes": "the surface and its site", "here": "hydroxylated monoclinic HfO₂(-111), with 2.3 terminal OH, 2.3 bridging OH and 2.3 H₂O per nm²; Hf and OH"}], "method": {"slab": "The slab was cut from the bulk crystal, with 3 trilayers, of which the lowest is held. Water was partly split on it, at places that were sought with the learned potential PET-MAD and ranked in r²SCAN+rVV10. Its back has the same ending, which is held too. For this record DFT relaxed all but the 54 held atoms of the slab's 144 (Hf₃₆H₂₄O₈₄), in a periodic cell of 11.87 by 12.09 Å at 114° (1.31 nm²) that is 25 Å high.", "dft": "Plane-wave PAW DFT in our DFT code, with a cutoff of 570 eV (around which the plane waves fade out), the Γ point alone, Gaussian smearing of 0.01 eV and a dipole correction. Each gas is one molecule in a box, at the same cutoff. Structures were converged on r²SCAN+rVV10's own forces, to 0.03 eV/Å unless a doubt says otherwise, by our optimiser, in which a learned potential only chooses the next point. Each energy is then a single point with a search for lower electronic states, magnetic ones included. The values in HSE06-D3(BJ), rev-vdW-DF2, RPBE and ωB97M-V are such single points on r²SCAN+rVV10's structures, and not those methods' own minima or saddles. RPBE has no dispersion term, so can put a state that dispersion binds, as it does a large adsorbed molecule, far too high. VASP 6.6.1 repeated r²SCAN+rVV10's single points, with its own PAW datasets and a cutoff of 600 eV.", "search": "Paths were searched with the potential PET-MAD (PET-MAD-S 1.6, learned from r²SCAN without spin), with D3(BJ) added. From 5 choices of reacting atoms it relaxed 156 poses with the bonds half made, tried to climb from 14 of them to saddles, and drove the bonds from 16 other starts, and found 16 paths, repeats included. The choices were of these sorts: over two bonded atoms; over two atoms that aren't bonded. 6 of the lowest paths were then tried in DFT. The record gives one that runs downhill from the gas if there is one, and otherwise the lowest, preferring those without side reactions. Each saddle has a negative curvature in DFT, and was followed down on both sides. A lower path, or another reaction altogether, may exist. Any barrier between the gas and the path's start wasn't searched for in DFT. Beside those counts, a second search from 29 new starts, with another learned potential, offered DFT two further paths. The lowest product was also sought by a second search, from new starts.", "zero_point_terms": "They are harmonic, from the vibrations of 13 atoms at and around the reacting bonds, with all the others held.", "warnings": "The optimiser's points go through the program's interface for dynamics, which can warn of a trajectory's energy whenever the search jumps to an unrelated structure. A real change of electronic state at a given structure shows against its single point, and is then listed as a doubt."}, "known_errors": ["This sort of step hasn't been checked against measurements. Where 17 saddles from the same search were set against experiments, mostly for small molecules on silicon and metals, r²SCAN+rVV10's energy from the gas was off by 0.38 eV on average (70% of their mean size), and too low in 16.", "In a random 44 steps with a whole barrier, a harder search from another seed moved that by a mean 0.04 eV (3%), and lowered no highest saddle by over 0.05 eV, but in two it found only a barrier 0.3 or 0.5 eV (5 or 48%) higher. Of eight with a partial or stray path, it lowered one by 1.05 eV (75% of those barriers' mean). Of 11 with no barrier, it gave a saddle in one. ", "Energies are electronic ones, extrapolated to no smearing, with no zero-point, thermal or entropy terms and no spin–orbit coupling. They hold for this slab and coverage, and the slab's size wasn't varied for this case."], "reacting_bonds": {"mechanism_searched": "The molecule's F goes to Hf. Its H goes to OH, which leaves as H₂O.", "site_and_mechanism": "over two atoms that aren't bonded", "bonds_to_form": ["Hf115–F145", "O130–H146"], "bonds_to_break": ["F145–H146"], "bonds_free_to_break_or_stay": ["O130–Hf103"]}, "outcome": "One saddle was found on the path. The step's largest rise is from the path's end to the products apart.", "values": [{"quantity": "barrier", "definition": "The energy of the saddle less that of the adsorbed complex. The path itself starts 0.05 eV above the latter, and no barrier between those two was calculated.", "eV": {"r²SCAN+rVV10": 0.09, "HSE06-D3(BJ)": 0.16, "rev-vdW-DF2": 0.17, "RPBE": 0.24, "ωB97M-V": 0.1, "r²SCAN+rVV10 in VASP": 0.1}, "agreement": "The slab's 4 methods with dispersion span 0.08 eV.", "zero_point_term_to_add_eV": {"r²SCAN+rVV10": -0.02}}, {"quantity": "saddle's energy from the gas", "definition": "The energy of the saddle less that of the reactants apart. It's negative where the saddle lies below the gas's level.", "eV": {"r²SCAN+rVV10": -0.72, "HSE06-D3(BJ)": -0.62, "rev-vdW-DF2": -0.59, "RPBE": -0.23, "ωB97M-V": -0.61, "r²SCAN+rVV10 in VASP": -0.72}, "agreement": "The slab's 4 methods with dispersion agree on the sign, and span 0.13 eV, or 18% of r²SCAN+rVV10's value. RPBE, without dispersion, has the same sign as r²SCAN+rVV10.", "zero_point_term_to_add_eV": {"r²SCAN+rVV10": 0.05}}, {"quantity": "reverse barrier", "definition": "The energy of the saddle less that of the path's end.", "eV": {"r²SCAN+rVV10": 0.8, "HSE06-D3(BJ)": 0.75, "rev-vdW-DF2": 0.71, "RPBE": 0.66, "ωB97M-V": 0.82, "r²SCAN+rVV10 in VASP": 0.81}, "agreement": "The slab's 4 methods with dispersion span 0.11 eV, or 14% of r²SCAN+rVV10's value.", "zero_point_term_to_add_eV": {"r²SCAN+rVV10": -0.07}}, {"quantity": "largest rise", "definition": "Each method's own largest rise from one state to a later one, between the reactants and the products, among the states that it calculated. In r²SCAN+rVV10 it's from the path's end to the products apart. In r²SCAN+rVV10 its surface after the step lies 0.17 eV above the lowest product found, so a better way to the gas may need up to that much less.", "eV": {"r²SCAN+rVV10": 1.18, "HSE06-D3(BJ)": 1.07, "rev-vdW-DF2": 1.01, "RPBE": 0.38, "ωB97M-V": 1.12, "r²SCAN+rVV10 in VASP": 1.21}, "agreement": "The slab's 4 methods with dispersion span 0.17 eV, or 14% of r²SCAN+rVV10's value.", "zero_point_term_to_add_eV": {"r²SCAN+rVV10": -0.13}}, {"quantity": "adsorption energy", "definition": "The energy of the adsorbed complex less that of the reactants apart. It's negative where the gas binds, before it reacts. Only places near the reacting sites were searched.", "eV": {"r²SCAN+rVV10": -0.81, "HSE06-D3(BJ)": -0.78, "rev-vdW-DF2": -0.77, "RPBE": -0.47, "ωB97M-V": -0.71, "r²SCAN+rVV10 in VASP": -0.82}, "agreement": "The slab's 4 methods with dispersion agree on the sign, and span 0.10 eV, or 12% of r²SCAN+rVV10's value. RPBE, without dispersion, has the same sign as r²SCAN+rVV10.", "zero_point_term_to_add_eV": {"r²SCAN+rVV10": 0.08}}, {"quantity": "reaction energy", "definition": "The energy of the products apart less that of the reactants apart. It's negative where the step releases energy. The surface after was relaxed from this path's end, and may not be in its lowest form.", "eV": {"r²SCAN+rVV10": -0.33, "HSE06-D3(BJ)": -0.3, "rev-vdW-DF2": -0.29, "RPBE": -0.51, "ωB97M-V": -0.31, "r²SCAN+rVV10 in VASP": -0.32}, "agreement": "The slab's 4 methods with dispersion agree on the sign, and span 0.04 eV, or 12% of r²SCAN+rVV10's value. RPBE, without dispersion, has the same sign as r²SCAN+rVV10.", "zero_point_term_to_add_eV": {"r²SCAN+rVV10": -0.01}}, {"quantity": "reaction energy to the lowest product found", "definition": "The same equation's energy, to the lowest product of a separate search over sites and conformers, which a learned potential proposed and DFT relaxed. No path to that product was calculated. This case's series take this value. Its route or site: over two bonded atoms. In it Hf103 is bonded to F145, O109, O97, O108, O94, O118 and O85; F145 is bonded to Hf103.", "eV": {"r²SCAN+rVV10": -0.5, "HSE06-D3(BJ)": -0.45, "rev-vdW-DF2": -0.46, "RPBE": -0.57, "ωB97M-V": -0.48, "r²SCAN+rVV10 in VASP": -0.5}, "agreement": "The slab's 4 methods with dispersion agree on the sign, and span 0.05 eV, or 10% of r²SCAN+rVV10's value. RPBE, without dispersion, has the same sign as r²SCAN+rVV10."}, {"quantity": "reaction energy before anything leaves", "definition": "The energy of the path's end less that of the reactants apart.", "eV": {"r²SCAN+rVV10": -1.51, "HSE06-D3(BJ)": -1.37, "rev-vdW-DF2": -1.3, "RPBE": -0.89, "ωB97M-V": -1.43, "r²SCAN+rVV10 in VASP": -1.53}, "agreement": "The slab's 4 methods with dispersion agree on the sign, and span 0.21 eV, or 14% of r²SCAN+rVV10's value. RPBE, without dispersion, has the same sign as r²SCAN+rVV10.", "zero_point_term_to_add_eV": {"r²SCAN+rVV10": 0.12}}, {"quantity": "desorption energy of what leaves", "definition": "The energy of the products apart less that of the path's end. It includes the surface's relaxation afterwards, and no barrier to it was searched for. In r²SCAN+rVV10 its surface after the step lies 0.17 eV above the lowest product found, so a better way to the gas may need up to that much less.", "eV": {"r²SCAN+rVV10": 1.18, "HSE06-D3(BJ)": 1.07, "rev-vdW-DF2": 1.01, "RPBE": 0.38, "ωB97M-V": 1.12, "r²SCAN+rVV10 in VASP": 1.21}, "agreement": "The slab's 4 methods with dispersion agree on the sign, and span 0.17 eV, or 14% of r²SCAN+rVV10's value. RPBE, without dispersion, has the same sign as r²SCAN+rVV10.", "zero_point_term_to_add_eV": {"r²SCAN+rVV10": -0.13}}], "rate_constants": {"about": "log₁₀ of rates in s⁻¹ over one saddle at one site, by harmonic transition-state theory. Each takes its method's energies, and r²SCAN+rVV10's quantum vibrations of the atoms that the zero-point terms cover, with those under 50 cm⁻¹ raised to that. The spread is that of the methods with dispersion. It isn't the whole error, since tunnelling, other paths, anharmonic motion and the other atoms' entropy are left out. None is given where a barrier is too low for the theory, or from a molecule that the method binds by under 3kT. They haven't been checked against measurements, and aren't rates of growth or etching.", "tables": [{"of": "From the adsorbed complex over the saddle. The molecule can desorb instead, so this doesn't rank gases by how readily they react. The products lie above this saddle, so the whole step can be far slower.", "rates": [{"celsius": 25, "log10_per_second": {"r²SCAN+rVV10": 11.1, "HSE06-D3(BJ)": 10.0, "rev-vdW-DF2": 9.7, "RPBE": 8.5, "ωB97M-V": 11.0}, "spread_in_decades": 1.4}, {"celsius": 250, "log10_per_second": {"r²SCAN+rVV10": 11.6, "HSE06-D3(BJ)": 11.0, "rev-vdW-DF2": 10.9, "RPBE": 10.2, "ωB97M-V": 11.6}, "spread_in_decades": 0.7}, {"celsius": 600, "log10_per_second": {"r²SCAN+rVV10": 11.9, "HSE06-D3(BJ)": 11.6, "rev-vdW-DF2": 11.5, "RPBE": 11.1, "ωB97M-V": 11.9}, "spread_in_decades": 0.4}]}, {"of": "Backwards from the path's end over the saddle. The molecule can desorb instead, so this doesn't rank gases by how readily they react.", "rates": [{"celsius": 25, "log10_per_second": {"r²SCAN+rVV10": 0.2, "HSE06-D3(BJ)": 1.0, "rev-vdW-DF2": 1.7, "RPBE": 2.5, "ωB97M-V": -0.1}, "spread_in_decades": 1.8}, {"celsius": 250, "log10_per_second": {"r²SCAN+rVV10": 5.6, "HSE06-D3(BJ)": 6.0, "rev-vdW-DF2": 6.4, "RPBE": 6.9, "ωB97M-V": 5.4}, "spread_in_decades": 1.0}, {"celsius": 600, "log10_per_second": {"r²SCAN+rVV10": 8.5, "HSE06-D3(BJ)": 8.7, "rev-vdW-DF2": 9.0, "RPBE": 9.2, "ωB97M-V": 8.3}, "spread_in_decades": 0.7}]}]}, "notes": ["In the potential, 10 of the 16 paths that were found reached the product with no saddle."], "states": {"about": "All of these are r²SCAN+rVV10's, unless a key names another method. An atom's number is its place in the cell, and a bonded neighbour is any atom within about 1.3 times the sum of the covalent radii, which at a saddle can be a mere contact. Energies count from the surface before the step, with any arriving gas far away. An imaginary wavenumber is from DFT's curvature along a direction that the optimiser's model gave, so its size is a lower limit. Stiff vibrations are the harmonic ones above 1300 cm⁻¹, of the atoms around the reacting bonds alone. A slab's gap and edges are those of the whole thin slab at its k-points, surface states and underside included, so they aren't the material's own. Where a molecule has no bound empty level, its LUMO is a state of its box. The dipole is the whole cell's, and is positive where its positive end is on top.", "in_order": [{"state": "the surface before the step", "is": "a minimum", "lengths_Å": {"O130–Hf103": 2.09}, "stiff_vibrations_per_cm": [3606, 3830], "bonded_neighbours_Å": {"Hf103": "O109 2.06, O130 2.09, O97 2.11, O108 2.15, O118 2.18, O94 2.18, O85 2.26", "Hf115": "O92 1.98, O109 2.05, O95 2.11, O119 2.15, O125 2.16, O121 2.18", "O130": "H142 0.96, Hf103 2.09"}, "bader_charges_e": {"Hf103": 2.72, "Hf115": 2.72, "O130": -1.27}, "gap_eV": {"r²SCAN+rVV10": 4.85, "HSE06-D3(BJ)": 5.89}, "band_edges_from_the_vacuum_eV": {"r²SCAN+rVV10": {"highest_filled": -6.56, "lowest_empty": -1.72}, "HSE06-D3(BJ)": {"highest_filled": -7.28, "lowest_empty": -1.39}}, "dipole_e_Å": 0.0}, {"state": "the arriving gas", "is": "a molecule of HF", "lengths_Å": {"F145–H146": 0.92}, "stiff_vibrations_per_cm": [4095], "bonded_neighbours_Å": {"F145": "H146 0.92", "H146": "F145 0.92"}, "bader_charges_e": {"F145": -0.72, "H146": 0.72}, "homo_lumo_gap_eV": {"r²SCAN+rVV10": 9.73, "HSE06-D3(BJ)": 10.74}}, {"state": "the adsorbed complex", "is": "a minimum off the path, the lowest that was found with the gas whole, which may lie at another site", "energy_eV": -0.81, "lengths_Å": {"F145–H146": 1.0, "H146–O124": 1.44, "F145–H136": 1.63}, "stiff_vibrations_per_cm": [2605, 3621, 3822], "bonded_neighbours_Å": {"O124": "H128 0.99, Hf116 2.21, Hf100 2.28", "H136": "O133 0.98", "F145": "H146 1.00", "H146": "F145 1.00"}, "bader_charges_e": {"O124": -1.33, "H136": 0.66, "F145": -0.78, "H146": 0.72, "sum over the atoms from the gas": -0.06}, "gap_eV": {"r²SCAN+rVV10": 4.86, "HSE06-D3(BJ)": 5.92}, "dipole_e_Å": -0.26}, {"state": "the path's start", "is": "a minimum", "energy_eV": -0.76, "lengths_Å": {"Hf115–F145": 3.81, "O130–H146": 1.39, "F145–H146": 1.01, "O130–Hf103": 2.16}}, {"state": "the saddle", "is": "a saddle", "energy_eV": -0.72, "lengths_Å": {"Hf115–F145": 3.04, "O130–H146": 1.37, "F145–H146": 1.03, "O130–Hf103": 2.15}, "angles_deg": {"H146–F145–Hf115": 98, "F145–H146–O130": 176, "Hf103–O130–H146": 120}, "imaginary_wavenumber_per_cm": 57, "stiff_vibrations_per_cm": [1302, 2135, 3714, 3828], "bonded_neighbours_Å": {"Hf103": "O109 2.05, O97 2.11, O108 2.15, O130 2.15, O118 2.17, O94 2.17, O85 2.23", "Hf115": "O92 1.99, O109 2.06, O95 2.13, O119 2.15, O125 2.17, O121 2.19", "O130": "H142 0.96, Hf103 2.15", "F145": "H146 1.03", "H146": "F145 1.03"}, "bader_charges_e": {"Hf103": 2.73, "Hf115": 2.73, "O130": -1.28, "F145": -0.79, "H146": 0.71}, "gap_eV": {"r²SCAN+rVV10": 4.86, "HSE06-D3(BJ)": 5.91}, "dipole_e_Å": -0.14}, {"state": "the path's end", "is": "a minimum", "energy_eV": -1.51, "lengths_Å": {"Hf115–F145": 2.0, "O130–H146": 1.01, "F145–H146": 2.92, "O130–Hf103": 2.3}, "stiff_vibrations_per_cm": [1633, 2916, 3740, 3841], "bonded_neighbours_Å": {"Hf103": "O109 2.05, O97 2.10, O108 2.13, O85 2.14, O94 2.16, O118 2.17, O130 2.30", "Hf115": "F145 2.00, O109 2.07, O92 2.12, O95 2.14, O119 2.19, O121 2.20, O125 2.28", "O130": "H142 0.97, H146 1.01, Hf103 2.30", "F145": "Hf115 2.00", "H146": "O130 1.01"}, "bader_charges_e": {"Hf103": 2.72, "Hf115": 2.77, "O130": -1.25, "F145": -0.78, "H146": 0.65}, "gap_eV": {"r²SCAN+rVV10": 4.86, "HSE06-D3(BJ)": 5.89}, "dipole_e_Å": 0.05}, {"state": "the surface after the step", "is": "a minimum", "lengths_Å": {"Hf115–F145": 2.01}, "stiff_vibrations_per_cm": [3871], "bonded_neighbours_Å": {"Hf103": "O109 2.01, O85 2.07, O97 2.10, O118 2.10, O108 2.14, O94 2.16", "Hf115": "F145 2.01, O92 2.11, O109 2.12, O119 2.17, O121 2.18, O95 2.20, O125 2.21", "F145": "Hf115 2.01"}, "bader_charges_e": {"Hf103": 2.68, "Hf115": 2.78, "F145": -0.78}, "gap_eV": {"r²SCAN+rVV10": 4.86, "HSE06-D3(BJ)": 5.9}, "band_edges_from_the_vacuum_eV": {"r²SCAN+rVV10": {"highest_filled": -6.57, "lowest_empty": -1.71}, "HSE06-D3(BJ)": {"highest_filled": -7.3, "lowest_empty": -1.4}}, "dipole_e_Å": -0.02}, {"state": "the leaving gas", "is": "a molecule of H₂O", "lengths_Å": {"O130–H146": 0.96}, "stiff_vibrations_per_cm": [1642, 3810, 3913], "bonded_neighbours_Å": {"O130": "H146 0.96, H142 0.96", "H146": "O130 0.96"}, "bader_charges_e": {"O130": -1.14, "H146": 0.57}, "homo_lumo_gap_eV": {"r²SCAN+rVV10": 7.22, "HSE06-D3(BJ)": 7.97}}]}, "structures": {"about": "Positions in Å of the reacting groups and the atoms that hold them, with the vacuum along +z. The minima and saddles are r²SCAN+rVV10's. The slab is periodic in its plane, so two bonded atoms may be printed a cell apart.", "the path's start": "O85 1.63 5.62 12.59; O92 -0.22 2.74 13.63; O94 3.24 7.24 13.94; O95 -3.02 3.56 13.94; O97 2.44 3.70 14.21; Hf103 2.01 5.68 14.79; O108 0.88 7.52 14.77; O109 0.07 5.11 15.11; Hf115 -1.26 3.51 15.12; O118 4.04 5.31 15.47; O119 -2.24 1.63 15.44; O121 -2.37 5.32 15.63; O125 0.32 2.50 16.17; O130 1.86 5.87 16.94; H142 2.72 6.00 17.35; F145 0.97 4.01 18.18; H146 1.34 4.80 17.66", "the saddle": "O85 1.63 5.62 12.59; O92 -0.23 2.71 13.64; O94 3.24 7.23 13.94; O95 -3.01 3.56 13.96; O97 2.44 3.69 14.20; Hf103 2.00 5.66 14.79; O108 0.90 7.50 14.82; O109 0.04 5.11 15.01; Hf115 -1.25 3.51 15.16; O118 4.02 5.31 15.49; O119 -2.24 1.62 15.46; O121 -2.37 5.33 15.64; O125 0.34 2.45 16.16; O130 1.74 5.63 16.92; H142 2.56 5.53 17.42; F145 -0.08 4.36 17.83; H146 0.73 4.89 17.47", "the path's end": "O85 1.62 5.62 12.60; O92 -0.23 2.61 13.69; O94 3.20 7.22 13.92; O95 -3.04 3.54 13.99; O97 2.45 3.66 14.17; Hf103 1.97 5.63 14.71; O108 0.93 7.45 15.07; O109 0.01 5.07 14.94; Hf115 -1.32 3.52 15.26; O118 3.96 5.32 15.50; O119 -2.23 1.54 15.42; O121 -2.42 5.40 15.55; O125 0.59 2.68 16.18; O130 1.74 4.94 16.89; H142 2.64 4.75 17.21; F145 -1.56 3.60 17.25; H146 1.28 4.05 16.76"}, "run_times": ["search for the step's paths with the learned potential PET-MAD and D3(BJ) (146 atoms): 5,612 s on 16 vCPUs (AMD EPYC).", "starts for a second search with the learned potential PET-MAD and D3(BJ) (146 atoms): 548 s on 8 vCPUs (AMD EPYC).", "searches for saddles and their ends with a learned potential, and not DFT (146 atoms): 86 s on one shared H100.", "single points on a second search's paths with the learned potential PET-MAD and D3(BJ) (146 atoms): 284 s on 4 vCPUs (AMD EPYC).", "r²SCAN+rVV10 relaxation in our DFT code, with the learned potential PET-MAD choosing the steps, 11 runs (143 to 146 atoms): 43 to 163 s each on 16 vCPUs (AMD EPYC, Intel Xeon).", "r²SCAN+rVV10 single point in our DFT code, with a search for lower electronic states, 14 runs (143 to 146 atoms): 105 to 274 s each on 16 vCPUs (AMD EPYC, Intel Xeon, Intel Xeon 6975P-C).", "r²SCAN+rVV10 relaxation of a molecule in our DFT code, with the learned potential PET-MAD choosing the steps, 2 runs (2 to 3 atoms): 11 to 27 s each on 8 vCPUs (AMD EPYC, Intel Xeon).", "r²SCAN+rVV10 single point of a molecule in our DFT code, with a search for lower electronic states, 2 runs (2 to 3 atoms): 14 to 17 s each on 8 vCPUs (AMD EPYC).", "r²SCAN+rVV10 search for saddles and their ends in our DFT code, with the learned potential PET-MAD choosing the steps (146 atoms): 2,408 s on 16 vCPUs (AMD EPYC).", "search for the lowest product with the learned potential PET-MAD and D3(BJ) (146 atoms): 460 s on 16 vCPUs (AMD EPYC).", "first guesses at the step's saddles with the learned potential PET-MAD and D3(BJ) (146 atoms): 289 s on 16 vCPUs (Intel Xeon).", "relaxations with a learned potential, and not DFT (143 atoms): 19 s on one shared H100.", "checks of the proposed structures with the learned potential PET-MAD and D3(BJ) (146 atoms): 58 s on 8 vCPUs (Intel Xeon).", "relaxations with the learned potential PET-MAD and D3(BJ) (143 atoms): 77 s on 8 vCPUs (AMD EPYC).", "rev-vdW-DF2 single point in our DFT code, with a search for lower electronic states, 2 runs (143 to 144 atoms): 64 to 68 s each on 16 vCPUs (AMD EPYC).", "RPBE single point in our DFT code, with a search for lower electronic states, 2 runs (143 to 144 atoms): 46 to 67 s each on 16 vCPUs (AMD EPYC, Intel Xeon).", "HSE06-D3(BJ) single point in our DFT code, with a search for lower electronic states, 2 runs (143 to 144 atoms): 19 to 24 s each on one H200.", "ωB97M-V single point in our DFT code, with a search for lower electronic states, 2 runs (143 to 144 atoms): 47 to 50 s each on one H200.", "rev-vdW-DF2 single point of a molecule in our DFT code, with a search for lower electronic states, 2 runs (2 to 3 atoms): 9 to 12 s each on 8 vCPUs (AMD EPYC).", "RPBE single point of a molecule in our DFT code, with a search for lower electronic states, 2 runs (2 to 3 atoms): 6 to 7 s each on 8 vCPUs (AMD EPYC).", "HSE06-D3(BJ) single point of a molecule in our DFT code, with a search for lower electronic states, 2 runs (2 to 3 atoms): 12 to 18 s each on 8 vCPUs (AMD EPYC, Intel Xeon).", "ωB97M-V single point of a molecule in our DFT code, with a search for lower electronic states, 2 runs (2 to 3 atoms): 30 to 62 s each on 8 vCPUs (AMD EPYC, Intel Xeon).", "rev-vdW-DF2 single points on 4 structures in our DFT code, with a search for lower electronic states (146 atoms): 239 s on 16 vCPUs (AMD EPYC).", "RPBE single points on 4 structures in our DFT code, with a search for lower electronic states (146 atoms): 179 s on 16 vCPUs (AMD EPYC).", "HSE06-D3(BJ) single points on 4 structures in our DFT code, with a search for lower electronic states (146 atoms): 71 s on one H200.", "ωB97M-V single points on 4 structures in our DFT code, with a search for lower electronic states (146 atoms): 210 s on one H200.", "r²SCAN+rVV10 force constants by finite differences in our DFT code, 5 runs (143 to 146 atoms): 601 to 951 s each on 16 vCPUs (AMD EPYC, Intel Xeon).", "r²SCAN+rVV10 force constants by finite differences in our DFT code, 2 runs (2 to 3 atoms): 25 to 38 s each on 8 vCPUs (AMD EPYC)."]}